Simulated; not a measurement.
{"formula": "TlAuCl4", "space_group": "C2/c", "property": "electronic permittivity and Born charges", "method": {"name": "HSE06 perturbation theory, with the ions held, on the structure from r²SCAN+rVV10", "program": "dft", "known_error": "In our tests of HSE06 on 19 crystals without moments, the electronic permittivity was typically 2% from the measured one, and at worst 35% too low."}, "notes": ["The indices and the reflectance, at normal incidence, hold well below the gap and above the vibrations, and the polarisability is by Clausius and Mossotti's relation. A single permittivity is a mean over directions, and the single index and the reflectance follow from the mean electronic permittivity. The principal indices are listed lowest first, and the birefringence is their spread.", "Tensors have x along a and y in the plane of a and b, and a Born tensor is that of the atom at its site's listed position, with a row for each direction of the field. An element's sites are numbered in the structure's order.", "The structure's stability wasn't tested in HSE06.", "The values leave out spin–orbit coupling.", "The remaining notes are on the crystal's structure and ground state.", "In our tests on compounds of Rh, Ir, Pd, Pt or Au with oxygen or a halogen, the gap in r²SCAN+rVV10 was typically 30 to 50% narrower than HSE06's, which may itself be too wide."], "values": {"electronic_permittivity": 3.91, "refractive_index": 1.98, "principal_refractive_indices": [1.92, 1.945, 2.067], "birefringence": 0.147, "reflectance_below_the_gap": 0.108, "electronic_polarisability_Å3_per_formula_unit": 19.1, "electronic_permittivity_tensor": [[4.23, 0, 0.13], [0, 3.69, 0], [0.13, 0, 3.82]], "born_charges_e": [{"site": "Tl", "mean": 1.87, "tensor": [[1.78, 0, -0.11], [0, 1.94, 0], [-0.06, 0, 1.87]]}, {"site": "Au", "mean": 1.53, "tensor": [[2.07, 0.27, 0.2], [0.36, 1.15, -0.35], [0.19, -0.87, 1.36]]}, {"site": "Cl1", "mean": -0.86, "tensor": [[-1.28, 0.1, -0.24], [0, -0.58, -0.18], [-0.23, -0.15, -0.73]]}, {"site": "Cl2", "mean": -0.84, "tensor": [[-0.65, 0.01, 0.2], [-0.03, -0.97, -0.29], [0.17, -0.41, -0.89]]}]}, "structure": {"cell": {"a": 11.974, "b": 5.681, "c": 9.704, "beta": 100.42}, "sites": [["Tl", "4e", 0, 0.2348, 0.25], ["Au", "4c", 0.25, 0.25, 0], ["Cl", "8f", 0.0569, 0.2568, 0.9276], ["Cl", "8f", 0.2307, 0.0571, 0.6495]], "relaxed_in": "r²SCAN+rVV10", "starting_structure": "a measured one from the Crystallography Open Database"}, "ground_state": {"method": "r²SCAN+rVV10", "program": "dft", "energy_above_hull_meV_per_atom": 0, "magnetic_order": "none"}, "run_times": {"this_property": ["HSE06 single point (12 atoms, 18 k-points): 14 s on 16 vCPUs (AMD EPYC).", "HSE06 DFPT permittivity and Born charges with their ground state (12 atoms, 18 k-points, further k-points of its own for the field's response): 62 s on 16 vCPUs (AMD EPYC).", "Together these used 20 vCPU-minutes."]}}